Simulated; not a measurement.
{"formula": "MgReF6", "space_group": "R-3", "property": "magnetocrystalline anisotropy and orbital moments", "method": {"name": "r²SCAN with spin–orbit coupling, in the projected form, by second variation", "program": "dft", "known_error": "On insulators with first-row d³ or high-spin d⁵ ions in our tests, it missed the measured anisotropy by up to 0.35 meV per magnetic atom. On eight of those in the DFT code, second variation missed by up to 0.13 meV, which was half of that crystal's measured value, and gave the wrong sign for one with a tiny anisotropy. r²SCAN has no unique form for spins that can tilt. On 60 random magnets with small cells, in the DFT code but with older PAW data and coarser k-meshes, the spin–orbit part in its multicollinear form, which we trust less, differed from the projected form's by a median of 21%, and had the other sign for 6. In the projected form, second variation came within 10% of self-consistent runs for 56 of the 58 of those that had both."}, "notes": ["These values belong to the calculated collinear order, which may well not be the real one, and another order would have others.", "With so heavy an element, second variation can be a third off a self-consistent result.", "With 4d and 5d ions we have set three insulators against measurements, whose sizes are uncertain by a factor of two or three. For SrRu₂O₆ and NaOsO₃ r²SCAN gave the measured easy axis, but a smaller size, by up to about five times, or fifteen with canting left out. For (NH₄)₂ReF₆, with rubidium standing in for its ammonium, it gave about twice the size that a powder's susceptibility suggests, and the other sign.", "The anisotropy is for 0 K, and includes the dipolar energy. We haven't tested the orbital moments against measurements.", "The remaining notes are on the crystal's structure and ground state.", "With spin–orbit coupling a gap in r²SCAN is usually too narrow, so it needn't be nearer the real one than the gap without.", "The magnetic orders were compared without spin–orbit coupling, which is strong on Re, and can change which is lowest.", "r²SCAN can choose the wrong magnetic order, or give one to a crystal that really has none."], "caution": "The crystal's structure or ground state is in some doubt; see the notes after the results.", "structure": {"cell": {"a": 5.15, "c": 13.721}, "sites": [["Mg", "3a", 0, 0, 0], ["Re", "3b", 0, 0, 0.5], ["F", "18f", 0.0021, 0.3847, 0.2496]], "relaxed_in": "r²SCAN", "starting_structure": "a calculated one, made by putting other elements into a structure from the Materials Project or the Crystallography Open Database and relaxing it with the learned potential PET-OMat"}, "values": {"anisotropy_constant_MJ_per_m3": -2.81, "anisotropy_energy_meV_per_magnetic_atom": -1.8, "easy_plane_at_right_angles_to": "c", "direction_is_clear_of_the_known_error": true, "field_that_turns_it_out_of_the_plane_T": 21, "spin_magnetisation_T": 0.33, "orbital_moments_μB": {"spins along c": {"Re": -0.201, "F": 0.007}, "spins along a": {"Re": -0.203, "F": 0.007}}}, "ground_state": {"method": "r²SCAN", "program": "dft", "energy_above_hull_meV_per_atom": 0, "magnetic_order": "ferromagnetic", "kind_of_order_is_decided_in_this_method": false}, "notes_on_the_results": {"notes": ["Spin–orbit coupling is added to the collinear state by second variation. In r²SCAN the spin moments within atomic spheres are Re 1.51, F 0.07 μB. Without spin–orbit coupling, and on a rough k-mesh, the gap is about 2.7 eV.", "The spins lie in the plane at right angles to c. Along c they cost 1.85 meV per magnetic atom more, so K = −2.81 MJ/m³.", "In meV per magnetic atom, the energy along a less that along c is made of −1.84 from spin–orbit coupling in second variation and +0.00 from the dipolar fields between the atoms (without a sample's shape). Half the change in each element's spin–orbit energy is Mg +0.00, Re −1.87, F −0.01. That splits what two elements cause together equally between them, and would add up to the first part if second order were exact.", "Orbital moments are means over a site's atoms, projected on orthogonalised (Löwdin) atomic orbitals, in second variation, and positive where parallel to the atom's spin.", "As a magnet it has no easy axis, and so no magnetic hardness.", "The dipolar part is summed over the spin density of the run without spin–orbit coupling. It leaves out each atom's field on itself, taking an atom to be all the points that lie nearest to it.", "In its projected form, r²SCAN sees the spin density only along the direction that is being tested, so a tilt of the spins away from that direction has no exchange field.", "The finest k-mesh has 784 points, with a smearing of 0.05 eV. The directions are compared by their free energies at that smearing. The PAW data and the cutoff, of 627 eV, are the defaults of the DFT code.", "The remaining notes are on the crystal's structure and ground state.", "The magnetic order is undecided, since the lowest states are too close to rank with confidence.", "The gap depends on the order: in r²SCAN and on the same k-points, another state, with opposed spins and no net moment, has a gap that is 0.08 eV wider.", "Without a U, the gap in r²SCAN of a compound with moments on an open d shell can be several times too narrow."]}, "run_times": {"this_property": ["r²SCAN single point (8 atoms, 98 k-points, spin-polarised): 7 s on 4 vCPUs (Intel Xeon).", "NumPy and SciPy, dipolar sum over the spin density: 3 s on 4 vCPUs (Intel Xeon).", "r²SCAN single point with force-theorem magnetic anisotropy, continued from the converged state, 2 runs (8 atoms, 98 k-points, spin-polarised): 18 s and 49 s (784-point k-mesh for the non-self-consistent bands) on 4 vCPUs (Intel Xeon).", "Together these used 5.1 vCPU-minutes."]}}